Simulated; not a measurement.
{"formula": "Ni4PdIn", "space_group": "F-43m", "property": "plasma frequency and Fermi velocity", "method": {"name": "r²SCAN", "program": "The DFT code and BoltzTraP2 26.3.1", "known_error": "In our tests on 28 metals, its plasma frequencies missed the measured ones by 13% in the median and were mostly too high, most of all in the magnets Fe and FeSn, at 1.7 and 2.6 times the measured."}, "notes": ["BoltzTraP2 interpolated the bands from 220 irreducible k-points. The sums over the Fermi surface are at 300 K, without spin–orbit coupling. The plasma frequency is Drude's, unscreened. All electrons are taken to have one mean free path λ, which isn't calculated. Correlations that make electrons heavier are left out.", "These are the figures of the magnetic order that is given, and can change much with that order."], "caution": "The crystal's structure or ground state is in some doubt; see the notes after the results.", "structure": {"cell": {"a": 6.726}, "sites": [["Ni", "16e", 0.6254, 0.6254, 0.6254], ["Pd", "4a", 0, 0, 0], ["In", "4c", 0.25, 0.25, 0.25]], "relaxed_in": "r²SCAN", "starting_structure": "a calculated one from the Alexandria database"}, "values": {"plasma_frequency_eV": 5.18, "rms_fermi_velocity_1e5_m_per_s": 4.19, "resistivity_times_mean_free_path_1e-16_ohm_m2": 8.51, "spin_polarisation_of_current_percent": 22}, "ground_state": {"method": "r²SCAN", "program": "dft", "energy_above_hull_meV_per_atom": 128, "magnetic_order": "ferromagnetic"}, "notes_on_the_results": {"notes": ["The mean plasma frequency is 4.04 eV for the majority spin and 3.24 eV for the minority spin, which add in squares. In these sums the two spins have 0.21 and 0.54 states per eV and atom, with root-mean-square velocities of 6.22 and 3.08 × 10⁵ m/s. With one relaxation time, the current's spin polarisation is 22%, in favour of the majority spin.", "The remaining notes are on the crystal's structure and ground state.", "DFT often gives a metal weak moments that the real one lacks, so this one's may not be real."]}, "run_times": {"this_property": ["r²SCAN single point with band energies, 2 runs (6 atoms, 11×11×11 k-mesh, spin-polarised): 30 s (bands at 45 k-points) and 46 s (bands at 104 k-points) on 4 vCPUs (Intel Xeon).", "r²SCAN single point with band energies, 3 runs (6 atoms, 11×11×11 k-mesh, spin-polarised): from 15 s (bands at 320 k-points) to 26 s (bands at 220 k-points) on 16 vCPUs, summing to 58 s.", "BoltzTraP2, band interpolation and Boltzmann transport, 3 runs (6 atoms, 14 bands): from 21 s (104 irreducible k-points) to 27 s (220 irreducible k-points) on 4 vCPUs (AMD EPYC), summing to 72 s.", "Together these used 25 vCPU-minutes."]}}